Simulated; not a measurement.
{"formula": "Zr2Ta4Zn3C3", "space_group": "C2/c", "property": "plasma frequency and Fermi velocity", "method": {"name": "r²SCAN", "program": "The DFT code and BoltzTraP2 26.3.1", "known_error": "In our tests on 28 metals, its plasma frequencies missed the measured ones by 13% in the median and were mostly too high, most of all in the magnets Fe and FeSn, at 1.7 and 2.6 times the measured."}, "notes": ["BoltzTraP2 interpolated the bands from 3852 irreducible k-points. The sums over the Fermi surface are at 300 K, without spin–orbit coupling. The plasma frequency is Drude's, unscreened. All electrons are taken to have one mean free path λ, which isn't calculated. Correlations that make electrons heavier are left out."], "caution": "The crystal's structure or ground state is in some doubt; see the notes after the results.", "values": {"plasma_frequency_eV": 2.51, "rms_fermi_velocity_1e5_m_per_s": 2.91, "resistivity_times_mean_free_path_1e-16_ohm_m2": 24.3, "lowest_plasma_frequency_eV": 2.25, "highest_plasma_frequency_eV": 2.94, "resistivity_times_mean_free_path_along_best_axis_1e-16_ohm_m2": 17.6, "resistivity_times_mean_free_path_along_worst_axis_1e-16_ohm_m2": 30.3}, "structure": {"cell": {"a": 9.47, "b": 5.458, "c": 14.157, "beta": 103.1}, "sites": [["Zr", "8f", 0.0443, 0.0809, 0.8935], ["Ta", "8f", 0.1114, 0.4088, 0.0834], ["Ta", "8f", 0.2254, 0.42, 0.4166], ["Zn", "4e", 0, 0.4439, 0.25], ["Zn", "8f", 0.2364, 0.1513, 0.2517], ["C", "4c", 0.25, 0.25, 0], ["C", "8f", 0.0839, 0.2519, 0.5]], "relaxed_in": "r²SCAN", "starting_structure": "a calculated one from the Open Quantum Materials Database"}, "ground_state": {"method": "r²SCAN", "program": "dft", "energy_above_hull_meV_per_atom": 38, "magnetic_order": "none", "kind_of_order_is_decided_in_this_method": false}, "notes_on_the_results": {"notes": ["The plasma frequency is 2.94 eV at 6° from the normal to the ab plane, 2.28 along b and 2.25 at 6° from a, with a root mean square of 2.51. On their own k-mesh, these sums have 0.42 states per eV and atom at the Fermi level.", "The resistivity times λ is 17.6 × 10⁻¹⁶ Ω m² at 5° from the normal to the ab plane, 29.7 at 5° from a and 30.3 along b, with a harmonic mean of 24.3.", "The remaining notes are on the crystal's structure and ground state.", "The magnetic order is undecided, since the lowest states are too close to rank with confidence."]}, "run_times": {"this_property": ["r²SCAN single point with band energies, 13 runs (24 atoms, 147 k-points): from 37 s (bands at 468 k-points) to 2.5 min (bands at 963 k-points) on 16 vCPUs, summing to 19 min.", "BoltzTraP2, band interpolation and Boltzmann transport, 4 runs (24 atoms, 7 bands): from 2 s (64 irreducible k-points) to 8 s (1,214 irreducible k-points) on 4 vCPUs (Intel Xeon), summing to 17 s.", "BoltzTraP2, band interpolation and Boltzmann transport (24 atoms, 7 bands, 3,852 irreducible k-points): 39 s on 32 vCPUs (AMD EPYC).", "Together these used 5.5 vCPU-hours."]}}